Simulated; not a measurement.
{"formula": "NiSb2", "space_group": "Pnnm", "property": "relaxed structure and formation energy", "method": {"name": "r²SCAN", "program": "dft", "known_error": "On compounds other than oxides and halides in our tests, it missed measured formation enthalpies by 0.06 eV per atom and volumes by 1.6% on average."}, "notes": ["A learned potential took the relaxation's first steps, and DFT finished it. No distortion of lower symmetry was looked for, except any that an order of spins or orbitals brings, so the crystal may be unstable against one.", "The values with spin–orbit coupling rest on a further run, with no atom moved. All the others leave it out.", "The hull is built from a list of measured and predicted phases of these elements, in the same method. Most of those were relaxed by a learned potential and then loosely by DFT, which in a few left the potential's cell as it was.", "In our tests the cohesive energies of 22 transition metals missed by 0.4 eV per atom on average, and a compound carries its elements' errors in proportion.", "The states at the Fermi level are averaged over about 0.1 eV.", "The formation energy is relative to ferromagnetic fcc Ni and rhombohedral Sb."], "structure": {"cell": {"a": 5.162, "b": 6.317, "c": 3.887}, "sites": [["Ni", "2a", 0, 0, 0], ["Sb", "4g", 0.2208, 0.3594, 0]], "relaxed_in": "r²SCAN", "before_relaxation": {"source": "a measured one from the Crystallography Open Database", "space_group": "Pnnm", "cell": {"a": 5.182, "b": 6.317, "c": 3.84}, "sites": [["Ni", "2a", 0, 0, 0], ["Sb", "4g", 0.2189, 0.3593, 0]]}}, "values": {"formation_energy_eV_per_atom": -0.194, "energy_above_hull_meV_per_atom": 0, "cohesive_energy_eV_per_atom": 3.44, "band_gap_eV": 0.0, "states_at_fermi_level_per_eV_per_atom": 0.42, "unenhanced_sommerfeld_coefficient_mJ_per_K2_per_mol_of_atoms": 0.98, "density_g_per_cm3": 7.92, "volume_Å3_per_atom": 21.13, "magnetic_order": "none", "formation_energy_with_spin_orbit_eV_per_atom": -0.191, "band_gap_with_spin_orbit_eV": 0.0, "states_at_fermi_level_with_spin_orbit_per_eV_per_atom": 0.41, "dimensions_of_bonding": 3, "is_polar": false, "nearest_neighbours_Å": {"Ni–Sb": 2.54}, "neighbours": {"Ni": "6 Sb (2 at 2.54 and 4 at 2.58 Å) [octahedron, angles 82 to 98°]", "Sb": "3 Ni (1 at 2.54 and 2 at 2.58 Å) and 1 Sb at 2.89 Å"}, "shortest_distances_of_other_pairs_Å": {"Ni–Ni": 3.89}, "lowest_mixture_of_other_formulas": [{"formula": "NiSb3", "space_group": "Im-3", "share_of_atoms": 0.667, "formation_energy_eV_per_atom": -0.13, "structure_is_from": "the Materials Project"}, {"formula": "NiSb", "space_group": "P6_3/mmc", "share_of_atoms": 0.333, "formation_energy_eV_per_atom": -0.255, "structure_is_from": "the Materials Project"}], "energy_above_that_mixture_meV_per_atom": -22}, "measured": ["Measured at an unlisted temperature: a = 5.182 Å, b = 6.317 Å and c = 3.840 Å (Acta Chemica Scandinavica A 28, 996, 1974; COD 9012553). The relaxed volume is 0.8% larger. In the measured cell, the relaxed fractional coordinates put every atom within 0.01 Å of its measured place.", "Measured: density 8.01 g/cm³ (marcasite, from X-ray cell).", "Measured: density 7.979 g/cm³ (marcasite, 298 K).", "Measured: density 8 g/cm³ (nisbite, calculated from X-ray cell).", "Measured: formation enthalpy -74.1 kJ/mol, or -0.256 eV/atom (ε).", "Measured: formation enthalpy -74.1 kJ/mol (ε).", "Measured: volume 19.00 Å³/atom (diffraction).", "Measured: volume 20.95 Å³/atom (diffraction)."], "notes_on_the_results": {"notes": ["Another structure of this formula, one built by analogy with a form of NiAs₂, in space group Pbca, lies 8 meV per atom above the crystal.", "The relaxed crystal is itself among the listed phases, one from the Materials Project, and the Materials Project or the COD lists a sample in its space group.", "No lower state came from starting with parallel spins."]}, "run_times": {"relaxation_and_ground_state": ["r²SCAN single point, 5 runs (6 atoms): from 4 s (240 k-points, light settings) to 59 s (240 k-points, spin-polarised, light settings) on 4 vCPUs, summing to 2.3 min.", "r²SCAN relaxation, 2 runs (6 atoms, 280 k-points, spin-polarised, 8 steps): 42 s to 1.8 min each on 16 vCPUs (AMD EPYC).", "r²SCAN single point with band energies (6 atoms, 360 k-points, bands at 290 k-points): 16 s on 16 vCPUs (AMD EPYC).", "r²SCAN single point with density of states (6 atoms, 192 k-points, 1,536-point k-mesh for the density of states): 16 s on 4 vCPUs (AMD EPYC).", "r²SCAN+SOC single point with density of states (6 atoms, 192 k-points, 1,536-point k-mesh for the density of states): 62 s on 16 vCPUs (AMD EPYC).", "Together these used 70 vCPU-minutes."]}}